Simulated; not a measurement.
{"formula": "Y2IrSi", "space_group": "P2_1/m", "property": "orbital make-up of the electronic states", "method": {"name": "r²SCAN, with Löwdin's projections of the states", "program": "our DFT code", "known_error": "In our tests on 61 crystals, our DFT code and VASP agreed within 0.05 eV on a centre and 1 point on a share nine times in ten, but another choice of orbitals often changes a share by 10 to 60% of itself, and typically moves a centre by 0.1 eV, or by 0.3 for an early metal's d and 0.7 for a metal's p."}, "notes": ["Our DFT code projects the states on free atoms' orbitals, made orthogonal by Löwdin's method, and our own script averages over energy, so counts and shares are approximate.", "A shell's centre is the mean energy of the middle 80% of its filled states, over all its element's atoms, and its marks are the means around their 10% and 90% points. Its count includes its share of the bonds, so a formally empty shell has one too.", "Energies are from the Fermi level, and states are counted down to −12 eV, or −17 for Y 4d and Si 3p. A shell may have gaps between its marks, so its centre is a mean and needn't be a level. Weight in a distant band can pull a mark far out, and the centre too.", "Densities of states are of both spins, and are converged to about 5%, except beside narrow peaks and in dips. Those at the Fermi level are averaged over about 0.1 eV, so beside a steep edge they take in its tail.", "The rest of the states lies in shells that aren't named, such as most elements' outer s, or in no orbital, as between the atoms. Most metals' empty p shells aren't projected on, so their neighbours' counts and shares take in part of that weight.", "The d shell of Y is wide enough to take in part of the neighbours' states, so its weight in the filled states and at the Fermi level can be too high.", "These states are calculated without spin–orbit coupling, which would split Ir 5d."], "structure": {"cell": {"a": 5.597, "b": 4.151, "c": 8.029, "beta": 108.32}, "sites": [["Y", "2e", 0.1956, 0.25, 0.4142], ["Y", "2e", 0.7274, 0.25, 0.9382], ["Ir", "2e", 0.1629, 0.25, 0.7778], ["Si", "2e", 0.6426, 0.25, 0.2873]], "relaxed_in": "r²SCAN", "starting_structure": "a calculated one from the Alexandria database"}, "values": {"filled_shells": {"Y 4d": {"electrons_per_atom": 2.0, "centre_eV": -2.19, "lower_mark_eV": -5.6, "upper_mark_eV": -0.3}, "Ir 5d": {"electrons_per_atom": 8.1, "centre_eV": -2.74, "lower_mark_eV": -4.0, "upper_mark_eV": -1.2}, "Si 3p": {"electrons_per_atom": 3.1, "centre_eV": -2.74, "lower_mark_eV": -4.8, "upper_mark_eV": -0.4}}, "states_at_the_fermi_level_per_eV_per_atom": 0.61, "mean_states_per_eV_per_atom_in_ranges_from_the_fermi_level": {"−1.5 to 0 eV": 0.67, "−0.3 to 0 eV": 0.7, "0 to 0.3 eV": 0.56, "0 to 1.5 eV": 0.68}, "shares_at_the_fermi_level_percent": {"Y 4d": 49, "Si 3p": 21, "Ir 5d": 16, "the rest": 14}, "states_at_the_fermi_level_per_eV_per_atom_of_its_element": {"Y 4d": 0.6, "Ir 5d": 0.38, "Si 3p": 0.5}}, "ground_state": {"method": "r²SCAN", "program": "our DFT code", "energy_above_hull_meV_per_atom": 59, "magnetic_order": "none"}, "notes_on_the_results": {"notes": ["Within 1.5 eV of the Fermi level the density of states, per eV and atom and averaged over about 0.1 eV, is highest (1.04) at +0.55 eV. It stays above half of that from −1.08 to +0.83 eV. Within 1.5 eV of the Fermi level it is lowest (0.27) at −1.25 eV.", "The remaining notes are on the crystal's structure and ground state.", "Another structure of this formula, one from Alexandria in space group Amm2, lies 15 meV per atom below the crystal."]}, "run_times": {"this_property": ["Our DFT code, r²SCAN single point with density of states (8 atoms, 315 k-points, 1,872-point k-mesh for the density of states): 41 s on 16 vCPUs (Intel Xeon)."]}}